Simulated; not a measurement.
{"formula": "Mg2NiO3", "space_group": "P-3m1", "property": "infrared spectrum", "method": {"name": "r²SCAN+U (U = 2.4 eV on Ni), from the harmonic vibrations at Γ and the Born charges, with those charges from Berry phases, and with the electronic permittivity in HSE06", "program": "dft", "known_error": "In our tests of r²SCAN on 200 measured infrared and Raman lines of 41 crystals, half of the frequencies were within 1.6% and nine in ten within 7%, soft ones worst, but no intensity was compared with a measurement; none of those tests was on a magnet."}, "notes": ["In our tests HSE06's electronic permittivity was 5% below the measured one in MnO, and 7 to 25% below PBEsol+U's in four oxides.", "By symmetry, the optical modes are 2A1g + 2Eg, seen in Raman spectra alone; and 3A2u + 3Eu, seen in infrared spectra alone.", "Only a few kinds of bond are examined in naming a mode's motion, so it may also stretch others.", "The lines are at their harmonic, transverse frequencies. Stability away from Γ wasn't calculated. Intensities are areas, averaged over directions and for a mole of the formula as it's written. A relative one has the largest as 100, and is null where symmetry forbids the line. Brackets give the direction of the field that is absorbed. Only the main shares of the kinetic energy are given.", "The remaining notes are on the crystal's structure and ground state.", "In our tests on oxides of divalent Mn or Ni, the gap in r²SCAN with a U was mostly too narrow, by up to 1.8 eV.", "r²SCAN+U can choose the wrong magnetic order, or give one to a crystal that really has none."], "caution": "The crystal's structure or ground state is in some doubt; see the notes after the results.", "values": {"infrared_active_lines": 6, "strongest_line_cm-1": 403, "its_intensity_km_per_mol": 2290, "total_intensity_km_per_mol": 3504, "highest_polar_longitudinal_frequency_cm-1": 701, "lines": [{"frequency_cm-1": 194, "symmetry": "Eu (⊥ c)", "relative_intensity": 0, "raman_active": false, "kinetic_energy": "Ni 51%, Mg 34%, O 15%"}, {"frequency_cm-1": 229, "symmetry": "Eg", "relative_intensity": null, "raman_active": true, "kinetic_energy": "Mg 76%, O 24%"}, {"frequency_cm-1": 319, "symmetry": "A2u (∥ c)", "relative_intensity": 2, "raman_active": false, "kinetic_energy": "Ni 55%, O 25%, Mg 20%"}, {"frequency_cm-1": 378, "symmetry": "Eu (⊥ c)", "relative_intensity": 0, "raman_active": false, "kinetic_energy": "O 89%", "motion": "stretches Mg–O"}, {"frequency_cm-1": 387, "symmetry": "Eg", "relative_intensity": null, "raman_active": true, "kinetic_energy": "O 76%, Mg 24%", "motion": "stretches Mg–O"}, {"frequency_cm-1": 394, "symmetry": "A2u (∥ c)", "relative_intensity": 49, "raman_active": false, "kinetic_energy": "O 58%, Mg 42%", "motion": "stretches Mg–O"}, {"frequency_cm-1": 403, "symmetry": "Eu (⊥ c)", "relative_intensity": 100, "raman_active": false, "kinetic_energy": "O 65%, Mg 30%", "motion": "stretches Mg–O"}, {"frequency_cm-1": 414, "symmetry": "A1g", "relative_intensity": null, "raman_active": true, "kinetic_energy": "Mg 59%, O 41%"}, {"frequency_cm-1": 598, "symmetry": "A2u (∥ c)", "relative_intensity": 2, "raman_active": false, "kinetic_energy": "O 86%", "motion": "stretches Mg–O"}, {"frequency_cm-1": 644, "symmetry": "A1g", "relative_intensity": null, "raman_active": true, "kinetic_energy": "O 59%, Mg 41%", "motion": "stretches Mg–O"}]}, "structure": {"cell": {"a": 2.975, "c": 7.231}, "sites": [["Mg", "2d", "1/3", "2/3", 0.3321], ["Ni", "1a", 0, 0, 0], ["O", "1b", 0, 0, 0.5], ["O", "2d", "1/3", "2/3", 0.8319]], "relaxed_in": "r²SCAN+U (U = 2.4 eV on Ni)", "starting_structure": "a calculated one from the Open Quantum Materials Database"}, "ground_state": {"method": "r²SCAN+U", "program": "dft", "energy_above_hull_meV_per_atom": 12, "magnetic_order": "ferromagnetic", "kind_of_order_is_decided_in_this_method": false}, "notes_on_the_results": {"notes": ["The Born charges, as means over directions and each element's atoms, are 2.10 for Mg, 1.88 for Ni and −2.03 for O.", "The remaining notes are on the crystal's structure and ground state.", "Another structure of this formula, one from OQMD in space group Immm, lies 9 meV per atom below the crystal.", "The magnetic order is undecided, since the lowest states are too close to rank with confidence.", "The gap depends on the order: in r²SCAN+U and on the same k-points, another state, with opposed spins and no net moment, has a gap that is 0.08 eV wider."]}, "run_times": {"this_property": ["r²SCAN+U finite-difference Γ-point phonons with their ground state (6 atoms, 243 k-points, spin-polarised): 24 s on 16 vCPUs (Intel Xeon).", "r²SCAN+U single point with Berry-phase polarisation, 7 runs (6 atoms, 256 k-points, spin-polarised): 8 to 24 s each on 4 vCPUs (Intel Xeon), summing to 1.9 min.", "HSE06 single point (6 atoms, 50 k-points, spin-polarised): 9 s on 16 vCPUs (Intel Xeon).", "HSE06 DFPT permittivity and Born charges with their ground state (6 atoms, 50 k-points, further k-points of its own for the field's response, spin-polarised): 44 s on 16 vCPUs (Intel Xeon).", "Together these used 28 vCPU-minutes."]}}